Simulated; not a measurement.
{"formula": "KSnPS4", "space_group": "P2_1/c", "property": "elastic stiffness", "method": {"name": "r²SCAN, from the stresses under strains of about 1% with the atoms relaxed, at 0 K", "program": "dft", "known_error": "In our tests of r²SCAN on semiconductors and insulators without moments, the bulk modulus was typically 6% from the measured one (167 crystals), and the shear modulus 4%, mostly too high (57)."}, "notes": ["The constants are the independent ones, in Voigt's notation, with x along a and y in the plane of a and b.", "The first three moduli are a polycrystal's, as Hill's means of Reuss's and Voigt's bounds, and they give the sound speeds and the Debye temperature. The hydrostatic bulk modulus is a single crystal's, in the limit of zero pressure. The minimum conductivity is Cahill's estimate of what vibrations alone would carry in the same solid fully disordered, at high temperature, and isn't the crystal's.", "An elastically stable crystal can still have unstable vibrations.", "The values leave out spin–orbit coupling.", "The remaining notes are on the crystal's structure and ground state.", "The gap in r²SCAN is typically 20 to 30% too narrow, by our tests."], "caution": "The crystal's structure or ground state is in some doubt; see the notes after the results.", "values": {"bulk_modulus_GPa": 10.5, "shear_modulus_GPa": 8.0, "young_modulus_GPa": 19.0, "poisson_ratio": 0.2, "elastically_stable": true, "elastic_constants_GPa": {"C11": 14.5, "C12": 5.0, "C13": 4.1, "C22": 25.7, "C23": 13.0, "C33": 17.9, "C44": 12.7, "C55": 11.9, "C66": 8.2, "C15": 0.2, "C25": 3.7, "C35": 4.1, "C46": 3.9}, "density_g_per_cm3": 2.8, "hydrostatic_bulk_modulus_GPa": 9.5, "bulk_modulus_bounds_GPa": [9.5, 11.4], "shear_modulus_bounds_GPa": [7.0, 9.0], "universal_anisotropy_index": 1.6, "bulk_over_shear_modulus": 1.31, "young_moduli_along_x_y_z_GPa": [13.2, 15.9, 10.7], "linear_compressibilities_along_x_y_z_per_TPa": [54.2, 10.9, 39.6], "longitudinal_sound_speed_km_per_s": 2.74, "transverse_sound_speed_km_per_s": 1.69, "mean_sound_speed_km_per_s": 1.86, "debye_temperature_K": 185, "minimum_lattice_thermal_conductivity_W_per_m_K": 0.38}, "measured": ["Measured on KSnPS4 (phase not stated): density 3.011 g/cm³ (single crystal, 100 K, calculated from X-ray cell)."], "structure": {"cell": {"a": 6.928, "b": 12.227, "c": 11.417, "beta": 128.96}, "sites": [["K", "4e", 0.1074, 0.1049, 0.3716], ["Sn", "4e", 0.299, 0.6285, 0.6148], ["P", "4e", 0.3437, 0.1621, 0.1336], ["S", "4e", 0.1293, 0.2354, 0.6458], ["S", "4e", 0.127, 0.0833, 0.9276], ["S", "4e", 0.3886, 0.75, 0.8494], ["S", "4e", 0.4911, 0.5466, 0.1963]], "relaxed_in": "r²SCAN", "starting_structure": "a measured one from the Crystallography Open Database"}, "ground_state": {"method": "r²SCAN", "program": "dft", "energy_above_hull_meV_per_atom": 0, "magnetic_order": "none"}, "notes_on_the_results": {"notes": ["The remaining notes are on the crystal's structure and ground state.", "Its volume ends 8% larger than in the measured structure from which it began, which is beyond the usual error."]}, "run_times": {"this_property": ["r²SCAN relaxation in a fixed cell for the elastic constants, 9 runs (28 atoms, 36 k-points): from 28 s to 76 s (both of those: 7 steps) on 16 vCPUs, summing to 7.8 min."]}}